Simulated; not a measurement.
{"formula": "MgTeO4", "space_group": "P2/c", "property": "point defect", "of": {"defect": "interstitial Mg"}, "method": {"name": "HSE06 supercell at one k-point, with the atoms held where r²SCAN left them after a search in PBEsol, and corrected for its size", "program": "VASP 6.6.1, with our DFT code for the band gap and the permittivities, and pydefect 0.10.1 for the correction"}, "notes": ["Charges from +2 to −2 were calculated, in a supercell of 96 atoms whose images lie 10.9 Å apart. There, at one mean-value k-point, away from Γ, VASP relaxed eleven defect structures with PBEsol, and then, with r²SCAN, the best at each charge that the defect held. A relaxation stops, often at its first step in the second functional, once it is predicted to gain under 4 meV more in the first or 8 meV in the second, and that gain is counted. One that runs out of steps may have up to 50 meV left. The size correction (after Kumagai and Oba) uses a static permittivity of 8.5 to 11.0 by axis.", "A charge more negative than 0 would be unusual for this defect, and isn't counted.", "Only its likeliest places were calculated, so a lower one may have been missed. Only the nearest neighbours are listed, so longer bonds may be left out.", "The remaining notes are on the crystal's structure and ground state.", "The gap in r²SCAN is typically 20 to 30% too narrow, by our tests."], "caution": "Some of these results are doubtful; see the notes after them.", "values": {"host_band_gap_eV": 3.62, "stable_charges": [2, 0], "further_charges_may_be_stable": true, "transition_levels": [{"charges": "+2/0", "above_valence_band_eV": 2.76, "below_conduction_band_eV": 0.86}]}, "structure": {"cell": {"a": 4.689, "b": 5.599, "c": 5.038, "beta": 93.11}, "sites": [["Mg", "2e", 0, 0.1525, 0.25], ["Te", "2f", 0.5, 0.6662, 0.25], ["O", "4g", 0.24, 0.1229, 0.5949], ["O", "4g", 0.2818, 0.395, 0.0665]], "relaxed_in": "r²SCAN", "starting_structure": "a calculated one from the Materials Project"}, "ground_state": {"method": "r²SCAN", "program": "our DFT code", "energy_above_hull_meV_per_atom": 0, "magnetic_order": "none"}, "notes_on_the_results": {"notes": ["VASP then ran HSE06 on five of the defect's structures and on the perfect cell, with the atoms held. Those are the states that were stable in r²SCAN or might become so, and the hybrid hasn't tested any other charge. The valence-band top is the perfect cell's highest level, moved by r²SCAN's step from its k-point to the true top, and the gap of 3.6 eV is HSE06's by our DFT code. These values leave out spin–orbit coupling, which hardly changes the ground state's gap.", "The study in r²SCAN has these doubts. At a charge of −2, but for the move of the conduction-band bottom to HSE06's, electrons are bound hardly more deeply than in the perfect crystal, if at all, and may lie on the host. So that charge isn't counted. Whether a charge more negative than 0 is stable isn't known, since that turns on an energy that this method can't give. The hybrid ran only on its structures, so a level beside a charge of −2 isn't settled here either.", "As the Fermi level rises through the gap, the defect's charge seems to go from +2 to 0, then −2. (+2/0) lies 2.76 eV above the valence-band top and 0.86 eV below the conduction-band bottom. It takes more than one electron at once, but there the charge +1 lies 0.03 eV higher, so near that a negative U isn't shown. (0/−2) isn't settled, and came out 3.51 eV above the valence-band top and 0.11 eV below the conduction-band bottom. It takes more than one electron at once, but there the charge −1 lies 0.07 eV higher, so near that a negative U isn't shown.", "Counting from the valence-band top, the study from r²SCAN's energies, in the same gap, has (+2/0) at 2.80 eV; (0/−2) at 3.56 eV. Not all of that study's levels are settled.", "At a charge of +2, it has 6 O at 2.00 Å. At a charge of 0, it has 6 O at 1.97 to 2.09 Å. At a charge of −2, it has 6 O at 2.03 to 2.06 Å.", "At a charge of +2 at least one starting structure didn't settle, or rearranged the whole cell, and is left out. That near the conduction-band bottom, and at so high a charge, (0/−2) may not lie in the gap at all, given the error of the correction for the cell's size. At a charge of −2 the defect has more electrons than its kind usually holds. The extra electrons may be trapped on the host's atoms beside it, and no run shows whether they would be lower if trapped far away.", "HSE06 often makes so wide a gap too narrow, by a few tenths of an eV or, in the widest, by over 2 eV, so levels may lie further from one edge or both than is given, and one just inside the true gap may be missed."], "on_the_method": {"known_error": "This sort of defect wasn't checked systematically, but donors' levels deeper than 0.1 eV were 0.3 eV from measured ones on average, and anion vacancies' 0.5 eV."}}, "run_times": {"this_property": ["Our DFT code, r²SCAN single point (12 atoms, 72 k-points): 8 s on 4 vCPUs (Intel Xeon Platinum 8488C).", "Our DFT code, HSE06 single point with band energies (12 atoms, 72 k-points, bands at 1 k-point): 50 s on 16 vCPUs (Intel Xeon).", "Our DFT code, r²SCAN single point with band energies (12 atoms, 160 k-points, bands at 4 k-points): 12 s on 4 vCPUs (Intel Xeon).", "Our DFT code, r²SCAN DFPT Γ-point phonons, permittivity and Born charges with their ground state (12 atoms, 108 k-points, further k-points of its own for the field's response): 76 s on 4 vCPUs (AMD EPYC).", "pydefect, finite-size charge corrections, 16 runs: 2 to 3 s each on 4 vCPUs, summing to 41 s.", "Its runs, timed or not, include those on the perfect crystal, and the semilocal search for the defect's structures."]}}